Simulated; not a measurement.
{"formula": "Y3SnB", "space_group": "Pm-3m", "property": "plasma frequency and Fermi velocity", "method": {"name": "r²SCAN", "program": "The DFT code and BoltzTraP2 26.3.1", "known_error": "In our tests on 28 metals, its plasma frequencies missed the measured ones by 13% in the median and were mostly too high, most of all in the magnets Fe and FeSn, at 1.7 and 2.6 times the measured."}, "notes": ["BoltzTraP2 interpolated the bands from 1012 irreducible k-points. The sums over the Fermi surface are at 300 K, without spin–orbit coupling. The plasma frequency is Drude's, unscreened. All electrons are taken to have one mean free path λ, which isn't calculated. Correlations that make electrons heavier are left out."], "structure": {"cell": {"a": 5.02}, "sites": [["Y", "3c", 0, 0.5, 0.5], ["Sn", "1a", 0, 0, 0], ["B", "1b", 0.5, 0.5, 0.5]], "relaxed_in": "r²SCAN", "starting_structure": "a calculated one from the Alexandria database"}, "values": {"plasma_frequency_eV": 1.73, "rms_fermi_velocity_1e5_m_per_s": 3.31, "resistivity_times_mean_free_path_1e-16_ohm_m2": 60.0}, "ground_state": {"method": "r²SCAN", "program": "dft", "energy_above_hull_meV_per_atom": 53, "magnetic_order": "none"}, "notes_on_the_results": {"notes": ["On their own k-mesh, these sums have 0.26 states per eV and atom at the Fermi level."]}, "run_times": {"this_property": ["r²SCAN single point with band energies, 7 runs (5 atoms, 500 k-points): from 7 s (bands at 35 k-points) to 19 s (bands at 320 k-points) on 4 vCPUs (AMD EPYC), summing to 81 s.", "r²SCAN single point with band energies, 2 runs (5 atoms, 500 k-points): 5 s (bands at 408 k-points) and 9 s (bands at 1,012 k-points) on 16 vCPUs (AMD EPYC).", "BoltzTraP2, band interpolation and Boltzmann transport, 5 runs (5 atoms, 5 bands): from 3 s (35 irreducible k-points) to 17 s (1,012 irreducible k-points) on 4 vCPUs (AMD EPYC), summing to 32 s.", "Together these used 11 vCPU-minutes."]}}